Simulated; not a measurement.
{"formula": "Dy3Ru2Ge3", "space_group": "Cmcm", "property": "plasma frequency and Fermi velocity", "method": {"name": "r²SCAN", "program": "Our DFT code and BoltzTraP2 26.3.1", "known_error": "In our tests on 28 metals, its plasma frequencies missed the measured ones by 13% in the median and were mostly too high, most of all in the magnets Fe and FeSn, at 1.7 and 2.6 times the measured."}, "notes": ["BoltzTraP2 interpolated the bands from 836 irreducible k-points. The sums over the Fermi surface are at 300 K, without spin–orbit coupling. The plasma frequency is Drude's, unscreened. All electrons are taken to have one mean free path λ, which isn't calculated. Correlations that make electrons heavier are left out.", "The remaining notes are on the crystal's structure and ground state.", "Dy is calculated as trivalent, with its 4f electrons held in the core, so their moment and levels are left out. Its PAW file is pslibrary's, regenerated with an added f projector that was set by agreement with VASP."], "values": {"plasma_frequency_eV": 2.17, "rms_fermi_velocity_1e5_m_per_s": 2.98, "resistivity_times_mean_free_path_1e-16_ohm_m2": 33.5, "lowest_plasma_frequency_eV": 1.79, "highest_plasma_frequency_eV": 2.74, "resistivity_times_mean_free_path_along_best_axis_1e-16_ohm_m2": 22.6, "resistivity_times_mean_free_path_along_worst_axis_1e-16_ohm_m2": 44.7}, "structure": {"cell": {"a": 4.238, "b": 10.812, "c": 13.902}, "sites": [["Dy", "4c", 0, 0.1463, 0.25], ["Dy", "8f", 0, 0.4208, 0.1126], ["Ru", "8f", 0, 0.2864, 0.5819], ["Ge", "4c", 0, 0.8349, 0.25], ["Ge", "8f", 0, 0.1171, 0.0405]], "relaxed_in": "r²SCAN", "starting_structure": "a calculated one from the Materials Project"}, "ground_state": {"method": "r²SCAN", "program": "our DFT code", "energy_above_hull_meV_per_atom": 15, "magnetic_order_without_4f_moments": "none"}, "notes_on_the_results": {"notes": ["The plasma frequency is 2.74 eV along a, 1.84 along c and 1.79 along b, with a root mean square of 2.17. On their own k-mesh, these sums have 0.40 states per eV and atom at the Fermi level.", "The resistivity times λ is 22.6 × 10⁻¹⁶ Ω m² along a, 43.7 along c and 44.7 along b, with a harmonic mean of 33.5."]}, "run_times": {"this_property": ["Our DFT code, r²SCAN single point with band energies, 7 runs (16 atoms, 180 k-points): from 17 s (bands at 134 k-points) to 76 s (bands at 836 k-points) on 16 vCPUs (AMD EPYC), summing to 4.5 min.", "BoltzTraP2, band interpolation and Boltzmann transport, 4 runs (16 atoms): from 2 s (8 bands, 60 irreducible k-points) to 5 s (9 bands, 836 irreducible k-points) on 4 vCPUs (AMD EPYC), summing to 13 s.", "Together these used 73 vCPU-minutes."]}}